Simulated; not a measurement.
{"formula": "BiMgVO5", "space_group": "P2_1/c", "property": "point defect", "of": {"defect": "O vacancy", "site": ["O", "4e", 0.2373, 0.0261, 0.9837]}, "method": {"name": "r²SCAN supercell at one k-point, searched from several starting structures in PBEsol, corrected for its size, and set against HSE06's band edges", "program": "VASP 6.6.1, with our DFT code for the band edges and the permittivity, and pydefect 0.10.1 for the correction", "known_error": "Seven anion vacancies' levels were 0.6 eV from measured ones on average; formation energies were 0.5 eV off for Schottky and Frenkel pairs, nearly all in halides, and a like calculation of neutral oxygen vacancies was 0.8 eV off."}, "notes": ["Charges from +2 to 0 were calculated, in a supercell of 96 atoms whose images lie 10.4 Å apart. There, at one mean-value k-point, away from Γ, VASP relaxed eight defect structures with PBEsol, and then, with r²SCAN, the best at each charge that the defect held. A relaxation stops, often at its first step in the second functional, once it is predicted to gain under 4 meV more in the first or 8 meV in the second, and that gain is counted. One that runs out of steps may have up to 50 meV left. The size correction (after Kumagai and Oba) uses a static permittivity of 9 to 22 by axis. Of three sites it is on the one that is lowest at a charge of +2, by 0.21 and 0.78 eV in PBEsol. Its other charges were started only there, and on another site its levels may differ. Of the five sites that O has, only three were calculated.", "In such a compound of Bi and V, HSE06's gap may be too wide as well as too narrow, and the levels' depths err with it. The edges' error also passes into the formation energies of charged states, and of those with a shallow or localised carrier.", "The remaining notes are on the crystal's structure and ground state.", "With spin–orbit coupling a gap in r²SCAN is usually too narrow, so it needn't be nearer the real one than the gap without."], "caution": "Some of these results are doubtful; see the notes after them.", "values": {"host_band_gap_eV": 4.4, "stable_charges": [2, 0], "further_charges_may_be_stable": true, "transition_levels": [{"charges": "+2/0", "above_valence_band_eV": 2.7, "below_conduction_band_eV": 1.7}], "formation_energy_with_fermi_level_at_valence_band_top_eV": {"+2": -3.38, "+1": -0.59, "0": 2.02}, "formation_energy_with_fermi_level_in_mid_gap_eV": 1.01, "growth_for_these_energies": {"favours_the_defect": "most", "chemical_potentials_from_elements_at_0_K_eV": {"O": -2.37}, "in_equilibrium_with": ["elemental Bi", "solid V₅O₉", "solid Mg₃V₂O₈ from the Materials Project"]}, "opposite_growth": {"chemical_potentials_from_elements_at_0_K_eV": {"O": -1.1}, "in_equilibrium_with": ["O₂ gas at 1000 K and 1 bar"], "adds_to_formation_energy_eV": 1.27}, "capture_of_a_carrier": {"charge_before": 0, "captures": "hole", "zero_phonon_line_eV": 2.6, "relaxation_energy_eV": 1.01, "mean_phonon_energy_meV": 44, "huang_rhys_factor": 22.7, "classical_barrier_to_nonradiative_capture_eV": 0.63, "emission_peak_if_radiative_eV": 1.6, "emission_width_at_300_K_eV": 0.6}}, "structure": {"cell": {"a": 5.31, "b": 11.605, "c": 7.847, "beta": 113.03}, "sites": [["Bi", "4e", 0.0656, 0.0947, 0.1796], ["Mg", "4e", 0.4491, 0.079, 0.8236], ["V", "4e", 0.1897, 0.6492, 0.9732], ["O", "4e", 0.1493, 0.1729, 0.6311], ["O", "4e", 0.2373, 0.0261, 0.9837], ["O", "4e", 0.2569, 0.5731, 0.1741], ["O", "4e", 0.2958, 0.5699, 0.8261], ["O", "4e", 0.3261, 0.7145, 0.5155]], "relaxed_in": "r²SCAN", "starting_structure": "a calculated one from the Materials Project"}, "ground_state": {"method": "r²SCAN", "program": "our DFT code", "energy_above_hull_meV_per_atom": 0, "magnetic_order": "none"}, "notes_on_the_results": {"notes": ["Aligned by the mean electrostatic potential, HSE06's valence-band top lies 0.50 eV below r²SCAN's, and its conduction-band bottom 0.45 eV above r²SCAN's, whose gap is 3.44 eV with the supercell's settings. These values leave out spin–orbit coupling, which narrows the ground state's gap by 0.11 eV. Unless it is said below, a deep level stays put while those edges move, so its depth changes by that edge's shift.", "The level (+2/0) takes more than one electron at once, but there the charge +1 lies 0.10 eV higher, so near that a negative U isn't shown.", "At a charge of +2, its 2 nearest Mg (at first 2.08 to 2.14 Å away) move about 0.25 Å outwards, and its 2 nearest Bi (at first 2.14 to 2.22 Å away) move by up to 0.5 Å outwards. At a charge of 0, its 2 nearest Mg (at first 2.08 to 2.14 Å away) move about 0.2 Å outwards, and its 2 nearest Bi (at first 2.14 to 2.22 Å away) move about 0.2 Å inwards.", "At a charge of 0 the defect can capture a hole from the valence-band top, which frees 2.60 eV. The atoms then move, by 5.0 amu^½ Å in mass-weighted distance, and give 1.01 eV to phonons, so the emission peaks at 1.60 eV. Of that relaxation, 0.30 eV is the correction for the cell's size, mostly for the ions' polarisation beyond it. The motion and its forces are only those within the cell. By the forces that set off that motion, the phonons' mean energy is 44 meV, and so the Huang–Rhys factor is 23. That makes the band 0.50 eV wide at half its height in the cold, and 0.60 eV at 300 K. The two states' parabolas cross 0.63 eV up, which is the classical barrier to capture without light. Any error in HSE06's gap passes into these energies. This capture is at the level (+1/0), 2.60 eV above the valence-band top and 1.79 eV below the conduction-band bottom. That isn't among the levels above, since the state at a charge of +1 misses being stable by 0.10 eV where it comes nearest. In that state, with one unpaired electron and 55% of the atoms' spin on two Bi, its 2 nearest Mg (at first 2.08 to 2.14 Å away) move about 0.25 Å outwards, and its 2 nearest Bi (at first 2.14 to 2.22 Å away) move by up to 0.1 Å outwards and 0.1 Å inwards. Stiff modes rule the phonons' mean energy, so the Huang–Rhys factor is a lower bound. The hole is taken from its band's edge, though by this method it first traps itself in this crystal, by 0.47 eV, which would lower the zero-phonon line by as much. In our tests in GaN, this method's emission peaks were 0.15 to 0.9 eV too low.", "No run was made at a negative charge, since the search stops where PBEsol shows no level of the defect's own for more electrons, so such a state isn't ruled out.", "O₂ is taken as no richer than at 1000 K and 1 bar, and all else is at 0 K. With the Fermi level less than 1.69 eV above the valence-band top its energy is below zero, so it would form until it had pushed the Fermi level back.", "The remaining notes are on the crystal's structure and ground state.", "Learned potentials relaxed some other structures of this formula and put them higher, and DFT didn't calculate them, so one may still be lower.", "The ground state's band edges weren't searched for again with spin–orbit coupling, so its gap with that may be too wide.", "Without spin–orbit coupling, a wide gap in r²SCAN of an oxide of Bi is typically within about 10% of the measured edge of absorption."]}, "run_times": {"this_property": ["Our DFT code, r²SCAN single point (32 atoms, 24 k-points): 20 s on 4 vCPUs (AMD EPYC).", "Our DFT code, HSE06 single point with band energies (32 atoms, 12 k-points, bands at 5 k-points): 3.6 min on 16 vCPUs (AMD EPYC).", "Our DFT code, r²SCAN single point with band energies (32 atoms, 48 k-points, bands at 4 k-points): 12 s on 16 vCPUs (AMD EPYC).", "Our DFT code, r²SCAN DFPT Γ-point phonons, permittivity and Born charges with their ground state (32 atoms, 24 k-points, further k-points of its own for the field's response): 99 s on 16 vCPUs (AMD EPYC).", "pydefect, finite-size charge corrections, 10 runs: 2 to 3 s each on 4 vCPUs (AMD EPYC), summing to 29 s.", "Its runs, timed or not, include those on the perfect crystal, and any on an element, but not those behind its hull of competing phases."]}}